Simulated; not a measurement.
{"formula": "YTi4Ru5", "space_group": "P4/mmm", "property": "relaxed structure and formation energy", "method": {"name": "r²SCAN", "program": "dft", "known_error": "On alloys and other crystals with few anions or none in our tests, it missed measured formation enthalpies by 0.05 eV per atom and volumes by 1.5% on average. Its competing phases and elements may have used any of our builds. Put on one zero, their energies agreed within 0.13 meV per atom in nine of ten, but about one magnetic run in fifty ended in another state."}, "notes": ["A learned potential took the relaxation's first steps, and DFT finished it. No distortion of lower symmetry was looked for, except any that an order of spins or orbitals brings, so the crystal may be unstable against one.", "The hull is built from a list of measured and predicted phases of these elements, in the same method. Most of those were relaxed by a learned potential and then loosely by DFT, which in a few left the potential's cell as it was.", "In our tests the cohesive energies of 22 transition metals missed by 0.4 eV per atom on average, and a compound carries its elements' errors in proportion.", "The states at the Fermi level are averaged over about 0.1 eV.", "A label such as Ti1 counts that element's sites, in the structure's order.", "The formation energy is relative to hcp Y (ferromagnetic in r²SCAN, unlike the real metal; the moments lower that metal by about 40 meV per Y atom), ω-Ti (lower in r²SCAN than its usual form) and hcp Ru.", "Our list of phases has no other structure of this formula, so none was compared."], "structure": {"cell": {"a": 3.11, "c": 15.913}, "sites": [["Y", "1a", 0, 0, 0], ["Ti", "2g", 0, 0, 0.2102], ["Ti", "2g", 0, 0, 0.4036], ["Ru", "1d", 0.5, 0.5, 0.5], ["Ru", "2h", 0.5, 0.5, 0.1232], ["Ru", "2h", 0.5, 0.5, 0.3106]], "relaxed_in": "r²SCAN", "before_relaxation": {"source": "a calculated one from the Alexandria database", "space_group": "P4/mmm", "cell": {"a": 3.126, "c": 16.008}, "sites": [["Y", "1a", 0, 0, 0], ["Ti", "2g", 0, 0, 0.2101], ["Ti", "2g", 0, 0, 0.4036], ["Ru", "1d", 0.5, 0.5, 0.5], ["Ru", "2h", 0.5, 0.5, 0.1233], ["Ru", "2h", 0.5, 0.5, 0.3108]]}}, "values": {"formation_energy_eV_per_atom": -0.705, "energy_above_hull_meV_per_atom": 31, "cohesive_energy_eV_per_atom": 6.14, "band_gap_eV": 0.0, "states_at_fermi_level_per_eV_per_atom": 0.27, "unenhanced_sommerfeld_coefficient_mJ_per_K2_per_mol_of_atoms": 0.63, "density_g_per_cm3": 8.48, "volume_Å3_per_atom": 15.39, "magnetic_order": "none", "dimensions_of_bonding": 3, "is_polar": false, "nearest_neighbours_Å": {"Ti–Ru": 2.6, "Y–Ru": 2.95}, "neighbours": {"Y": "8 Ru at 2.95 Å, 4 Y at 3.11 Å and 2 Ti at 3.34 Å", "Ti1": "8 Ru (4 at 2.60 and 4 at 2.72 Å), 5 Ti (1 at 3.08 and 4 at 3.11 Å) and 1 Y at 3.34 Å", "Ti2": "8 Ru (4 at 2.65 and 4 at 2.68 Å) and 6 Ti (1 at 3.07, 1 at 3.08 and 4 at 3.11 Å)", "Ru1": "8 Ti at 2.68 Å and 6 Ru (2 at 3.01 and 4 at 3.11 Å)", "Ru2": "4 Ti at 2.60 Å, 4 Y at 2.95 Å and 5 Ru (1 at 2.98 and 4 at 3.11 Å)", "Ru3": "8 Ti (4 at 2.65 and 4 at 2.72 Å) and 6 Ru (1 at 2.98, 1 at 3.01 and 4 at 3.11 Å)"}, "lowest_mixture_of_other_formulas": [{"formula": "TiRu", "space_group": "Pm-3m", "share_of_atoms": 0.8, "formation_energy_eV_per_atom": -0.839, "structure_is_from": "the Materials Project"}, {"formula": "Y3Ru2", "space_group": "I4/mmm", "share_of_atoms": 0.125, "formation_energy_eV_per_atom": -0.331, "structure_is_by_analogy": true}, {"formula": "YRu2", "space_group": "P6_3/mmc", "share_of_atoms": 0.075, "formation_energy_eV_per_atom": -0.314, "structure_is_from": "the Materials Project"}], "energy_above_that_mixture_meV_per_atom": 31}, "notes_on_the_results": {"notes": ["No lower state came from starting with parallel spins."]}, "run_times": {"relaxation_and_ground_state": ["The learned potential PET-MAD, first guess at the structure, which DFT may not use (10 atoms): 12 s on 4 vCPUs (AMD EPYC).", "r²SCAN single point, 5 runs (10 atoms): from 11 s (256 k-points, light settings) to 20 s (256 k-points, spin-polarised, light settings) on 4 vCPUs (AMD EPYC), summing to 78 s.", "r²SCAN relaxation (10 atoms, 288 k-points, 5 steps): 14 s on 16 vCPUs (AMD EPYC).", "r²SCAN single point with band energies (10 atoms, 324 k-points, bands at 162 k-points): 10 s on 16 vCPUs (AMD EPYC).", "Together these used 12 vCPU-minutes."]}}